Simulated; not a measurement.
{"formula": "Sr2ZnRhO6", "space_group": "I4/m", "property": "magnetocrystalline anisotropy and orbital moments", "method": {"name": "r²SCAN with spin–orbit coupling, in the projected form, by second variation", "program": "dft", "known_error": "Our tests hardly cover such a crystal, and so don't give its error. r²SCAN has no unique form for spins that can tilt. On 60 random magnets with small cells, in the DFT code but with older PAW data and coarser k-meshes, the spin–orbit part in its multicollinear form, which we trust less, differed from the projected form's by a median of 21%, and had the other sign for 6. In the projected form, second variation came within 10% of self-consistent runs for 56 of the 58 of those that had both."}, "notes": ["With 4d and 5d ions we have set three insulators against measurements, whose sizes are uncertain by a factor of two or three. For SrRu₂O₆ and NaOsO₃ r²SCAN gave the measured easy axis, but a smaller size, by up to about five times, or fifteen with canting left out. For (NH₄)₂ReF₆, with rubidium standing in for its ammonium, it gave about twice the size that a powder's susceptibility suggests, and the other sign.", "The anisotropy is for 0 K, and includes the dipolar energy. We haven't tested the orbital moments against measurements.", "An element's sites are numbered as they come in the structure.", "The remaining notes are on the crystal's structure and ground state.", "r²SCAN can choose the wrong magnetic order, or give one to a crystal that really has none."], "caution": "Some of these results are doubtful; see the notes after them.", "values": {"anisotropy_constant_MJ_per_m3": 0.22, "anisotropy_energy_meV_per_magnetic_atom": 0.17, "easy_axis": "c", "direction_is_clear_of_the_known_error": null, "orbital_moments_μB": {"spins along c": {"Rh": 0.01, "O1": -0.003, "O2": 0.009}, "spins along a": {"Rh": 0.013, "O1": 0.009, "O2": 0.004}}}, "structure": {"cell": {"a": 5.521, "c": 8.014}, "sites": [["Sr", "4d", 0, 0.5, 0.25], ["Zn", "2a", 0, 0, 0], ["Rh", "2b", 0, 0, 0.5], ["O", "4e", 0, 0, 0.2591], ["O", "8h", 0.2153, 0.2998, 0]], "relaxed_in": "r²SCAN", "starting_structure": "a calculated one from the Open Quantum Materials Database"}, "ground_state": {"method": "r²SCAN", "program": "dft", "energy_above_hull_meV_per_atom": 0, "magnetic_order": "antiferromagnetic"}, "notes_on_the_results": {"notes": ["In the calculated order, spins are parallel out to 5.52 Å, and opposed in all of the Rh–Rh pairs at 5.59 Å and in none at 7.81 Å. The real crystal's pattern can be another.", "These values may be far off, even in sign, since it is an insulator whose Rh has a d orbital of the minority spin that is 56% full.", "Spin–orbit coupling is added to the collinear state by second variation. In r²SCAN the spin moments within atomic spheres are Rh ±1.24, O1 ±0.15, O2 ±0.19 μB. Without spin–orbit coupling, and on a rough k-mesh, the gap is about 0.5 eV.", "The easy axis comes out as c. Spins at right angles to it, along a, cost 0.169 meV per magnetic atom more, so K = 0.222 MJ/m³, to within about 0.001 from the k-points and their smearing. In our tests on insulators semilocal functionals have missed by as much as this K, so which direction is easiest is in some doubt.", "In meV per magnetic atom, the energy along a less that along c is made of +0.185 from spin–orbit coupling in second variation and −0.016 from the dipolar fields between the atoms (without a sample's shape). Half the change in each element's spin–orbit energy is Sr +0.022, Zn −0.005, Rh +0.129, O +0.012. That splits what two elements cause together equally between them, and would add up to the first part if second order were exact.", "Orbital moments are means over a site's atoms, projected on orthogonalised (Löwdin) atomic orbitals, in second variation, and positive where parallel to the atom's spin.", "The dipolar part is summed over the spin density of the run without spin–orbit coupling. It leaves out each atom's field on itself, taking an atom to be all the points that lie nearest to it. With touching spheres as the atoms, it would be −0.015 meV per magnetic atom, in place of −0.016.", "In its projected form, r²SCAN sees the spin density only along the direction that is being tested, so a tilt of the spins away from that direction has no exchange field.", "The finest k-mesh has 512 points, with a smearing of 0.05 eV. The directions are compared by their free energies at that smearing. The PAW data and the cutoff, of 594 eV, are the defaults of the DFT code.", "The remaining notes are on the crystal's structure and ground state.", "Without a U, the gap in r²SCAN of a compound with moments on an open d shell can be several times too narrow.", "The ground state leaves out spin–orbit coupling, which is strong on Rh, and can change or remove the moments, and with them the order and any gap."]}, "run_times": {"this_property": ["r²SCAN single point (20 atoms, 64 k-points, spin-polarised): 40 s on 4 vCPUs (Intel Xeon).", "NumPy and SciPy, dipolar sum over the spin density: 24 s on 4 vCPUs (Intel Xeon).", "r²SCAN single point with force-theorem magnetic anisotropy, continued from the converged state, 2 runs (20 atoms, 64 k-points, spin-polarised): 1.8 min and 5.4 min (512-point k-mesh for the non-self-consistent bands) on 4 vCPUs (Intel Xeon).", "Together these used 33 vCPU-minutes."]}}